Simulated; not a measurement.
{"formula": "Y2Ti2O5S2", "space_group": "I4/mmm", "property": "infrared spectrum", "method": {"name": "r²SCAN, from the harmonic vibrations at Γ and the Born charges", "program": "dft", "known_error": "In our tests of r²SCAN on 200 measured infrared and Raman lines of 41 crystals, half of the frequencies were within 1.6% and nine in ten within 7%, soft ones worst, but no intensity was compared with a measurement."}, "notes": ["By symmetry, the optical modes are 4A1g + B1g + 5Eg, seen in Raman spectra alone; 4A2u + 5Eu, seen in infrared spectra alone; and B2u, seen in neither.", "Only a few kinds of bond are examined in naming a mode's motion, so it may also stretch others.", "The lines are at their harmonic, transverse frequencies. Stability away from Γ wasn't calculated. Intensities are areas, averaged over directions and for a mole of the formula as it's written. A relative one has the largest as 100, and is null where symmetry forbids the line. Brackets give the direction of the field that is absorbed. Only the main shares of the kinetic energy are given.", "The remaining notes are on the crystal's structure and ground state.", "The gap in r²SCAN is typically 20 to 30% too narrow, by our tests."], "structure": {"cell": {"a": 3.77, "c": 22.965}, "sites": [["Y", "4e", 0, 0, 0.3339], ["Ti", "4e", 0, 0, 0.0783], ["O", "2a", 0, 0, 0], ["O", "8g", 0, 0.5, 0.0991], ["S", "4e", 0, 0, 0.2047]], "relaxed_in": "r²SCAN", "starting_structure": "a calculated one from the Materials Project"}, "values": {"infrared_active_lines": 9, "strongest_line_cm-1": 236, "its_intensity_km_per_mol": 7402, "total_intensity_km_per_mol": 20347, "highest_polar_longitudinal_frequency_cm-1": 1027, "lines": [{"frequency_cm-1": 75, "symmetry": "Eg", "relative_intensity": null, "raman_active": true, "kinetic_energy": "Y 53%, Ti 23%, O 16%"}, {"frequency_cm-1": 136, "symmetry": "Eu (⊥ c)", "relative_intensity": 14, "raman_active": false, "kinetic_energy": "Ti 53%, Y 21%"}, {"frequency_cm-1": 142, "symmetry": "A1g", "relative_intensity": null, "raman_active": true, "kinetic_energy": "Y 79%"}, {"frequency_cm-1": 157, "symmetry": "Eg", "relative_intensity": null, "raman_active": true, "kinetic_energy": "Ti 71%, Y 24%"}, {"frequency_cm-1": 182, "symmetry": "A2u (∥ c)", "relative_intensity": 11, "raman_active": false, "kinetic_energy": "Ti 47%, S 47%"}, {"frequency_cm-1": 225, "symmetry": "Eu (⊥ c)", "relative_intensity": 4, "raman_active": false, "kinetic_energy": "O 80%"}, {"frequency_cm-1": 226, "symmetry": "A2u (∥ c)", "relative_intensity": 16, "raman_active": false, "kinetic_energy": "Y 54%, S 24%, O 16%"}, {"frequency_cm-1": 235, "symmetry": "Eg", "relative_intensity": null, "raman_active": true, "kinetic_energy": "O 83%", "motion": "stretches Ti–O"}, {"frequency_cm-1": 236, "symmetry": "Eu (⊥ c)", "relative_intensity": 100, "raman_active": false, "kinetic_energy": "O 81%", "motion": "stretches Ti–O"}, {"frequency_cm-1": 239, "symmetry": "Eu (⊥ c)", "relative_intensity": 10, "raman_active": false, "kinetic_energy": "S 64%, Y 28%"}, {"frequency_cm-1": 268, "symmetry": "Eg", "relative_intensity": null, "raman_active": true, "kinetic_energy": "S 86%"}, {"frequency_cm-1": 290, "symmetry": "B2u", "relative_intensity": null, "raman_active": false, "kinetic_energy": "O 100%"}, {"frequency_cm-1": 295, "symmetry": "A1g", "relative_intensity": null, "raman_active": true, "kinetic_energy": "S 89%"}, {"frequency_cm-1": 302, "symmetry": "B1g", "relative_intensity": null, "raman_active": true, "kinetic_energy": "O 100%"}, {"frequency_cm-1": 360, "symmetry": "A1g", "relative_intensity": null, "raman_active": true, "kinetic_energy": "O 46%, Ti 45%"}, {"frequency_cm-1": 440, "symmetry": "A2u (∥ c)", "relative_intensity": 16, "raman_active": false, "kinetic_energy": "O 73%"}, {"frequency_cm-1": 530, "symmetry": "Eg", "relative_intensity": null, "raman_active": true, "kinetic_energy": "O 99%", "motion": "stretches Ti–O"}, {"frequency_cm-1": 531, "symmetry": "Eu (⊥ c)", "relative_intensity": 42, "raman_active": false, "kinetic_energy": "O 99%", "motion": "stretches Ti–O"}, {"frequency_cm-1": 584, "symmetry": "A1g", "relative_intensity": null, "raman_active": true, "kinetic_energy": "Ti 54%, O 44%"}, {"frequency_cm-1": 886, "symmetry": "A2u (∥ c)", "relative_intensity": 61, "raman_active": false, "kinetic_energy": "O 89%", "motion": "stretches Ti–O"}]}, "ground_state": {"method": "r²SCAN", "program": "dft", "energy_above_hull_meV_per_atom": 0, "magnetic_order": "none"}, "notes_on_the_results": {"notes": ["The Born charges, as means over directions and each element's atoms, are 3.74 for Y, 6.58 for Ti, −3.16 for O and −2.42 for S. A line's dipole needn't follow from the mean Born charges, since their principal values run from −8.16 to −0.83 for O."]}, "run_times": {"this_property": ["r²SCAN DFPT Γ-point phonons, permittivity and Born charges with their ground state (11 atoms, 128 k-points, further k-points of its own for the field's response): 60 s on 4 vCPUs (Intel Xeon 6975P-C)."]}}